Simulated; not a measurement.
{"formula": "C7H7MnN7O", "space_group": "Cc", "property": "relaxed structure and formation energy", "method": {"name": "r²SCAN+rVV10", "program": "dft", "known_error": "On molecular and organic crystals with hydrogen in our tests, none with a Hubbard U, it put 14 formation energies 0.1 eV per atom below their measured enthalpies, and made volumes 5% too small, on average. Its competing phases and elements may have used one too. Put on one zero, their energies agreed within 0.13 meV per atom in nine of ten, but about one magnetic run in fifty ended in another state."}, "notes": ["The hull is built from a list of measured and predicted phases of these elements, in the same method. Most of those were relaxed by a learned potential and then loosely by DFT, which in a few left the potential's cell as it was.", "In our tests the cohesive energies of 22 transition metals missed by 0.4 eV per atom on average, and a compound carries its elements' errors in proportion.", "The formation energy leaves out zero-point energy, which matters with so much hydrogen.", "An organic compound can lie far above the hull and still keep, since its bonds change only over high barriers.", "The groups are judged by their atoms' distances, and leave out bonds to metals.", "A label such as C1 counts that element's sites, in the structure's order.", "The formation energy is relative to antiferromagnetic δ-Mn (lower in r²SCAN+rVV10 than its usual form), graphite, O₂ molecules, N₂ molecules and H₂ molecules.", "Our list of phases has no other structure of this formula, so none was compared.", "r²SCAN makes azides too stable beside N₂. In our tests without dispersion, 11 metal azides all came out below their measured formation enthalpies (Gray and Waddington, 1956, Proc. R. Soc. Lond. A 235, 106), by 0.5 to 1.1 eV for each N₃ group. So an azide can seem stable though the real one would release energy by giving off N₂.", "Without a U, the gap in r²SCAN+rVV10 of a compound with moments on an open d shell can be several times too narrow.", "r²SCAN+rVV10 can choose the wrong magnetic order, or give one to a crystal that really has none."], "structure": {"cell": {"a": 11.218, "b": 11.21, "c": 8.487, "beta": 115.63}, "sites": [["Mn", "4a", 0.0006, 0.173, 0.002], ["C", "4a", 0.0941, 0.3964, 0.5924], ["C", "4a", 0.1395, 0.4866, 0.521], ["C", "4a", 0.1601, 0.2878, 0.6313], ["C", "4a", 0.2498, 0.4656, 0.4904], ["C", "4a", 0.2698, 0.2742, 0.597], ["C", "4a", 0.3127, 0.0624, 0.7222], ["C", "4a", 0.35, 0.1632, 0.6388], ["O", "4a", 0.4473, 0.1585, 0.6073], ["N", "4a", 0.0471, 0.0594, 0.3421], ["N", "4a", 0.1018, 0.1153, 0.2762], ["N", "4a", 0.1893, 0.2243, 0.0212], ["N", "4a", 0.2949, 0.2356, 0.1372], ["N", "4a", 0.3133, 0.3617, 0.5265], ["N", "4a", 0.4026, 0.2456, 0.2479], ["N", "4a", 0.4929, 0.5062, 0.4112], ["H", "4a", 0.0097, 0.4102, 0.6204], ["H", "4a", 0.0921, 0.4271, 0.9907], ["H", "4a", 0.1269, 0.2164, 0.6884], ["H", "4a", 0.2143, 0.0285, 0.637], ["H", "4a", 0.2899, 0.466, 0.9366], ["H", "4a", 0.3055, 0.0927, 0.8403], ["H", "4a", 0.3843, -0.0096, 0.7548]], "relaxed_in": "r²SCAN+rVV10", "before_relaxation": {"source": "a measured one from the Crystallography Open Database", "space_group": "Cc", "cell": {"a": 11.291, "b": 11.545, "c": 8.57, "beta": 115.03}, "sites": [["Mn", "4a", 0, 0.1761, 0], ["C", "4a", 0.0975, 0.3917, 0.5957], ["C", "4a", 0.1422, 0.4789, 0.5241], ["C", "4a", 0.1626, 0.2862, 0.6327], ["C", "4a", 0.2504, 0.4581, 0.4924], ["C", "4a", 0.2697, 0.2727, 0.5972], ["C", "4a", 0.3117, 0.0653, 0.7173], ["C", "4a", 0.3495, 0.1646, 0.6364], ["O", "4a", 0.4452, 0.1598, 0.6062], ["N", "4a", 0.0459, 0.0536, 0.3358], ["N", "4a", 0.0972, 0.114, 0.2735], ["N", "4a", 0.1889, 0.2333, 0.0254], ["N", "4a", 0.2925, 0.238, 0.1383], ["N", "4a", 0.3133, 0.3575, 0.5265], ["N", "4a", 0.3998, 0.2417, 0.2459], ["N", "4a", 0.4944, 0.4969, 0.4022], ["H", "4a", 0.025, 0.4035, 0.6188], ["H", "4a", 0.1002, 0.4497, 0.9977], ["H", "4a", 0.1343, 0.2259, 0.6804], ["H", "4a", 0.2263, 0.0383, 0.6406], ["H", "4a", 0.2807, 0.4827, 0.945], ["H", "4a", 0.3106, 0.09, 0.8236], ["H", "4a", 0.3738, 0.0036, 0.7396]]}}, "values": {"formation_energy_eV_per_atom": -0.031, "energy_above_hull_meV_per_atom": 319, "cohesive_energy_eV_per_atom": 4.82, "band_gap_eV": 1.12, "gap_is_direct": false, "least_direct_gap_eV": 1.16, "density_g_per_cm3": 1.8, "volume_Å3_per_atom": 10.46, "magnetic_order": "antiferromagnetic", "kind_of_order_is_decided_in_this_method": true, "net_moment_μB_per_formula_unit": 0.0, "covalent_groups_of_non_metals_per_formula_unit": {"C7H7NO": 1, "N3": 2}, "dimensions_of_bonding": 3, "is_polar": true, "nearest_neighbours_Å": {"C–H": 1.08, "N–N": 1.17, "C–O": 1.23, "C–N": 1.33, "Mn–N": 2.13}, "neighbours": {"Mn": "5 N at 2.13 to 2.23 Å and 1 O at 2.28 Å [MnN₅O octahedron, angles 72 to 100°; 2 more N at 2.99 to 3.07 Å]", "C1, C2 and C3": "1 H at 1.08 Å and 2 C at 1.38 to 1.39 Å (C–C–C 118 to 119°)", "C4": "1 H at 1.08 Å, 1 N at 1.33 Å and 1 C at 1.39 Å (N–C–C 122°)", "C5": "1 N at 1.35 Å and 2 C at 1.39 and 1.49 Å", "C6": "3 H at 1.09 Å and 1 C at 1.49 Å", "C7": "1 O at 1.23 Å and 2 C at 1.49 Å", "O": "1 C at 1.23 Å and 1 Mn at 2.28 Å (C–O–Mn 117°)", "N1 and N4": "2 N at 1.17 Å (177 to 178° apart)", "N2, N3, N6 and N7": "1 N at 1.17 Å and 1 Mn at 2.13 to 2.20 Å (N–N–Mn 122 to 138°)", "N5": "2 C at 1.33 and 1.35 Å (119° apart) and 1 Mn at 2.23 Å", "H1, H2, H3, H4, H5, H6 and H7": "1 C at 1.08 to 1.09 Å"}, "lowest_mixture_of_other_formulas": [{"formula": "C3H6N6", "space_group": "P2_1/c", "share_of_atoms": 0.72, "formation_energy_eV_per_atom": -0.23}, {"formula": "C", "share_of_atoms": 0.16}, {"formula": "Mn3O4", "space_group": "I4_1/amd", "share_of_atoms": 0.076, "formation_energy_eV_per_atom": -2.125}, {"formula": "NH3", "space_group": "P2_13", "share_of_atoms": 0.022, "formation_energy_eV_per_atom": -0.365, "structure_is_from": "the Materials Project"}, {"formula": "MnN", "space_group": "Fm-3m", "share_of_atoms": 0.022, "formation_energy_eV_per_atom": -0.664, "structure_is_from": "the Materials Project"}], "energy_above_that_mixture_meV_per_atom": 319}, "measured": ["Measured at 100 K: a = 11.291 Å, b = 11.545 Å, c = 8.570 Å and β = 115.03° (Vicente et al., Dalton Transactions, 2009; COD 7001584). The relaxed volume is 4.9% smaller. In the measured cell, the relaxed fractional coordinates put every atom but H within 0.14 Å of its measured place, and every H within 0.28 Å. A measured place of H is often rough, above all where it was found with X-rays, which hardly see H and put it too near the atom that it is bonded to.", "Measured: volume 11.00 Å³/atom (100 K, diffraction)."], "notes_on_the_results": {"notes": ["DFT reaches this structure both by itself and after a learned potential has taken the relaxation's first steps. No distortion of lower symmetry was looked for, except any that an order of spins or orbitals brings, so the crystal may be unstable against one.", "The band gap is indirect, from the zone-boundary point k = (0, 1, 0) to Γ. The least direct gap lies at Γ. Here k is in the reciprocal axes of the conventional cell."]}, "run_times": {"relaxation_and_ground_state": ["The learned potential PET-OMat, first guess at the structure, which DFT may not use (46 atoms): 16 s on 4 vCPUs (Intel Xeon).", "r²SCAN+rVV10 single point, 18 runs (spin-polarised): from 16 s (46 atoms, 18 k-points) to 62 s (46 atoms, 100 k-points) on 16 vCPUs (AMD EPYC), summing to 10 min.", "r²SCAN+rVV10 relaxation, 4 runs (46 atoms, spin-polarised): from 34 s (45 k-points, 2 steps) to 73 s (36 k-points, 12 steps) on 16 vCPUs (AMD EPYC), summing to 3.2 min.", "r²SCAN+rVV10 single point with band energies, 2 runs (46 atoms, 100 k-points, spin-polarised): 72 s (bands at 17 k-points) and 2.4 min (bands at 116 k-points) on 16 vCPUs (AMD EPYC).", "Together these used 4.6 vCPU-hours."]}}